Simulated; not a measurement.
{"formula": "C11H16Cl3N5Pd", "space_group": "P-1", "property": "point defect", "of": {"defect": "N vacancy", "site": ["N", "2i", 0.1038, 0.803, 0.4496]}, "method": {"name": "HSE06 supercell at one k-point, with the atoms held where r²SCAN+rVV10 left them after a search in PBEsol, and corrected for its size", "program": "VASP 6.6.1, with our DFT code for the band gap and the permittivities, and pydefect 0.10.1 for the correction", "known_error": "Seven anion vacancies' levels were 0.5 eV from measured ones on average."}, "notes": ["Only the nearest neighbours are listed, so longer bonds may be left out.", "The remaining notes are on the crystal's structure and ground state.", "In a crystal of molecules, the gap in r²SCAN+rVV10 was typically 35 to 45% narrower than by G₀W₀ in our tests."], "caution": "Some of these results are doubtful; see the notes after them.", "values": {"host_band_gap_eV": 3.86, "stable_charges": [1, 0, -1], "transition_levels": [{"charges": "+1/0", "above_valence_band_eV": 0.78, "below_conduction_band_eV": 3.09}, {"charges": "0/-1", "above_valence_band_eV": 3.47, "below_conduction_band_eV": 0.39}]}, "structure": {"cell": {"a": 8.2, "b": 8.446, "c": 11.504, "alpha": 79.25, "beta": 67.91, "gamma": 82.27}, "sites": [["Pd", "2i", 0.1022, 0.3167, 0.4334], ["C", "2i", 0.0083, 0.2031, 0.9653], ["C", "2i", 0.0507, 0.2225, 0.0675], ["C", "2i", 0.0933, 0.2885, 0.8464], ["C", "2i", 0.1764, 0.3273, 0.0528], ["C", "2i", 0.2137, 0.5765, 0.6358], ["C", "2i", 0.2132, 0.4005, 0.8312], ["C", "2i", 0.2547, 0.4183, 0.9352], ["C", "2i", 0.2668, 0.7812, 0.444], ["C", "2i", 0.3538, 0.8976, 0.1489], ["C", "2i", 0.378, 0.9776, 0.2492], ["C", "2i", 0.461, 0.9243, 0.8058], ["N", "2i", 0.0506, 0.5617, 0.6541], ["N", "2i", 0.1038, 0.803, 0.4496], ["N", "2i", 0.2973, 0.4944, 0.7135], ["N", "2i", 0.3174, 0.6767, 0.5346], ["N", "2i", 0.4004, 0.8562, 0.3515], ["H", "2i", -0.0138, 0.4863, 0.733], ["H", "2i", 0.088, 0.8803, 0.0228], ["H", "2i", 0.0835, 0.8863, 0.3799], ["H", "2i", 0.0711, 0.2626, 0.765], ["H", "2i", 0.2119, 0.3395, 0.1323], ["H", "2i", 0.2454, 0.8181, 0.1894], ["H", "2i", 0.2618, 0.0589, 0.2904], ["H", "2i", 0.3496, 0.5035, 0.9235], ["H", "2i", 0.3284, 0.9898, 0.0765], ["H", "2i", 0.3421, 1.0026, 0.8446], ["H", "2i", 0.4186, 0.5292, 0.7009], ["H", "2i", 0.4427, 0.6861, 0.5293], ["H", "2i", 0.4471, 0.8668, 0.733], ["H", "2i", 0.4737, 0.8241, 0.1039], ["H", "2i", 0.4732, 0.8301, 0.8817], ["H", "2i", 0.4835, 0.151, 0.6345], ["Cl", "2i", 0.0538, 0.889, 0.7851], ["Cl", "2i", 0.2847, 0.1676, 0.5342], ["Cl", "2i", 0.3294, 0.4635, 0.284]], "relaxed_in": "r²SCAN+rVV10", "starting_structure": "a measured one from the Crystallography Open Database"}, "ground_state": {"method": "r²SCAN+rVV10", "program": "our DFT code", "energy_above_hull_meV_per_atom": 199, "magnetic_order": "none"}, "notes_on_the_results": {"notes": ["Charges from +3 to −1 were calculated, in a supercell of 144 atoms whose images lie 11.0 Å apart. There, at one mean-value k-point, away from Γ, VASP relaxed ten defect structures with PBEsol, and then, with r²SCAN+rVV10, the best at each charge that the defect held. A relaxation stops, often at its first step in the second functional, once it is predicted to gain under 4 meV more in the first or 8 meV in the second, and that gain is counted. One that runs out of steps may have up to 50 meV left. The size correction (after Kumagai and Oba) uses a static permittivity of 3.1 to 4.5 by axis. Of two sites it is on the one that is lowest at a charge of +1, by 0.61 eV in PBEsol. Its other charges were started only there, and on another site its levels may differ. Of the five sites that N has, only three were calculated.", "VASP then ran HSE06 on three of the defect's structures and on the perfect cell, with the atoms held. Those are the states that were stable in r²SCAN or might become so, and the hybrid hasn't tested any other charge. The valence-band top is the perfect cell's highest level, moved by r²SCAN's step from its k-point to the true top, and the gap of 3.9 eV is HSE06's by our DFT code.", "As the Fermi level rises through the gap, the defect's charge goes from +1 to 0, then −1. (+1/0) lies 0.78 eV above the valence-band top and 3.09 eV below the conduction-band bottom. (0/−1) lies 3.47 eV above the valence-band top and 0.39 eV below the conduction-band bottom.", "Counting from the valence-band top, the study from r²SCAN+rVV10's energies, in the same gap, has (+1/0) at 0.90 eV; (0/−1) at 3.24 eV.", "At a charge of +1, one H atom nearby moves 1.4 Å, into the empty site, and then has 1 C at 1.09 Å. At a charge of 0, with one unpaired electron and 81% of the atoms' spin on one Pd, one H atom nearby moves 1.4 Å, into the empty site, and then has 1 C at 1.10 Å. At a charge of −1, one H atom nearby moves 1.4 Å, into the empty site, and then has 1 C at 1.13 Å.", "It didn't settle on every site, so a lower one may have been missed.", "In the study in r²SCAN, the last electron at a charge of −1 is bound hardly more deeply, if at all, than one that traps itself in the perfect crystal, which gains 0.56 eV with its self-interaction avoided. So it may belong or pass to the host, and that charge may not be stable. In such a compound of Pd, HSE06's gap may be too wide as well as too narrow, and the levels' depths err with it.", "The remaining notes are on the crystal's structure and ground state.", "Its volume ends 7% smaller than in the measured structure from which it began. The calculation leaves out thermal and zero-point expansion."]}, "run_times": {"this_property": ["Our DFT code, r²SCAN single point, 2 runs (72 atoms): 17 s (18 k-points) and 48 s (72 k-points) on 16 vCPUs (Intel Xeon).", "Our DFT code, r²SCAN single point with band energies, 4 runs (72 atoms): from 16 s (36 k-points, bands at 4 k-points) to 73 s (18 k-points, bands at 60 k-points) on 16 vCPUs, summing to 3.2 min.", "Our DFT code, HSE06 single point with band energies (72 atoms, 12 k-points, bands at 3 k-points): 5.2 min on 32 vCPUs (Intel Xeon).", "Our DFT code, r²SCAN DFPT Γ-point phonons, permittivity and Born charges with their ground state (72 atoms, 24 k-points, further k-points of its own for the field's response): 7.3 min on 16 vCPUs (Intel Xeon).", "pydefect, finite-size charge corrections, 11 runs: 2 to 5 s each on 4 vCPUs, summing to 29 s.", "Its runs, timed or not, include those on the perfect crystal, and the semilocal search for the defect's structures."]}}